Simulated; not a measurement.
{"formula": "C24H22Br6N4O2Pt", "space_group": "P-1", "property": "refractive index and optical absorption", "method": {"name": "r²SCAN+rVV10 by independent particles, moved to HSE06's gap, without excitons, local fields, phonons or spin–orbit coupling", "program": "dft", "known_error": "In our tests on three crystals of molecules or rare-gas atoms the refractive index was 6 to 9% too high, partly because their relaxed cells are denser than the measured ones."}, "notes": ["If p, d or f levels of Pt form a band edge, spin–orbit coupling mixes them, which can brighten a weak or forbidden transition, though not one that parity forbids, and can shrink the spread between polarisations.", "If this gap lies between the filled and the empty d levels of Pt, excitations within that shell can absorb light far below it.", "The onsets rest on HSE06's gap, which is too narrow in such crystals, and leave out excitons, which lower a real edge and so take back much of that error, or reverse it. In our two tests, that gap lay 0.3 and 0.4 eV above the measured edge of absorption.", "Coordinates of k are in the reciprocal axes of the conventional cell.", "The remaining notes are on the crystal's structure and ground state.", "In a crystal of molecules, the gap in r²SCAN+rVV10 was typically 35 to 45% narrower than by G₀W₀ in our tests."], "values": {"refractive_index_at_long_wavelengths": 2.0, "electronic_permittivity": 4.01, "refractive_index_at_589_nm": 2.12, "refractive_index_at_589_nm_by_polarisation": {"at 35° from a": 1.84, "at 25° from b": 2.16, "at 17° from c": 2.33}, "birefringence_at_long_wavelengths": 0.411, "birefringence_at_589_nm": 0.49, "abbe_number": 10, "onset_of_direct_absorption_at_1_per_μm_eV": 3.13, "onset_above_band_gap_eV": 0.18, "onset_of_direct_absorption_at_10_per_μm_eV": 3.41, "direct_absorption_at_589_nm_per_μm": 0, "efficiency_of_an_ideal_solar_cell_0.5_μm_thick_by_direct_absorption_percent": 3.2}, "structure": {"cell": {"a": 8.198, "b": 9.36, "c": 9.523, "alpha": 82.74, "beta": 72.39, "gamma": 76.35}, "sites": [["N", "2i", 0.3271, 0.2801, 0.4159], ["N", "2i", 0.4506, 0.26, 0.6616], ["H", "2i", 0.091, 0.6597, 0.2813], ["H", "2i", 0.11, 0.7707, 0.4971], ["H", "2i", 0.1443, 0.4336, 0.1457], ["H", "2i", 0.1968, 0.7418, 0.7283], ["H", "2i", 0.2517, -0.0295, 0.5713], ["H", "2i", 0.2911, 0.195, 0.2415], ["H", "2i", 0.3562, 0.0757, 0.4623], ["H", "2i", 0.3338, 0.5854, 0.904], ["H", "2i", 0.4196, 0.865, 0.1964], ["H", "2i", 0.4999, 0.1724, 0.5921], ["H", "2i", 0.4983, 0.6632, 0.0252], ["Pt", "1a", 0, 0, 0], ["C", "2i", 0.1571, 0.5537, 0.3186], ["C", "2i", 0.1877, 0.43, 0.2431], ["C", "2i", 0.1775, 0.6649, 0.5337], ["C", "2i", 0.2112, 0.542, 0.4471], ["C", "2i", 0.2256, 0.6498, 0.6601], ["C", "2i", 0.2719, 0.2951, 0.2966], ["C", "2i", 0.2985, 0.4014, 0.4904], ["C", "2i", 0.3153, 0.511, 0.7068], ["C", "2i", 0.3553, 0.3887, 0.6204], ["C", "2i", 0.368, 0.4916, 0.8367], ["C", "2i", 0.4592, 0.3568, 0.8758], ["C", "2i", 0.502, 0.2416, 0.7835], ["O", "2i", 0.3367, 0.9748, 0.4754], ["Br", "2i", 0.0392, 0.259, 0.9643], ["Br", "2i", 0.0516, 0.9807, 0.2467], ["Br", "2i", 0.3196, 0.9169, 0.8849]], "relaxed_in": "r²SCAN+rVV10", "starting_structure": "a measured one from the Crystallography Open Database"}, "ground_state": {"method": "r²SCAN+rVV10", "program": "dft", "energy_above_hull_meV_per_atom": 202, "magnetic_order": "none"}, "notes_on_the_results": {"notes": ["Every transition is moved up by 0.82 eV, which makes the least direct gap 2.99 eV, as in HSE06. The band gap in HSE06 is 2.96 eV, and without phonons nothing is absorbed between the two.", "The transition across r²SCAN+rVV10's least direct gap, at the zone-boundary point k = (0.5, 0, 0.5), is forbidden or nearly so: its Kane energy 2|p|²/m is under 0.01 eV. The first transition at that point whose mean Kane energy is 1 eV or more lies 1.34 eV higher.", "Some polarisation reaches 1 per μm at 3.09 eV, and at 3.34 eV all of them do, a spread of 0.26 eV. The first polarisation lies at 26° from b and the last at 39° from c, 52° apart. In between, the strongest absorption falls back to 1.9 per μm, at 3.21 eV.", "Up to 10 eV, the mean ε₂, smoothed by 0.1 eV, has 6 peaks, of which the lowest in energy and the most prominent are 3.8 at 3.6 eV, 5.3 at 4.4 eV, 7.7 at 5.3 eV and 2.2 at 8.2 eV.", "Sunlight (AM1.5G) offers 2.1 mA/cm² above the band gap of 2.96 eV, of which a film 500 nm thick on a mirror, with no reflection at its front, absorbs 1.3. With only the radiative loss of a perfect absorber with that gap, a film's efficiency would be 3.2%."]}, "run_times": {"this_property": ["HSE06 single point with band energies (59 atoms, 18 k-points, bands at 7 k-points): 31 s on 32 vCPUs (Intel Xeon).", "r²SCAN+rVV10 single point with independent-particle optics (59 atoms, 36 k-points, 265 bands, k·p interpolation between the k-points): 64 s on 16 vCPUs (Intel Xeon).", "r²SCAN+rVV10 single point with independent-particle optics (59 atoms, 36 k-points, 1 k-point for the optics, 84 empty bands): 54 s on 16 vCPUs (Intel Xeon).", "Together these used 48 vCPU-minutes."]}}